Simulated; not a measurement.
{"formula": "La2ScPt3Al4", "space_group": "P-4m2", "property": "orbital make-up of the electronic states", "method": {"name": "r²SCAN, with Löwdin's projections of the states", "program": "our DFT code", "known_error": "In our tests on 61 crystals, our DFT code and VASP agreed within 0.05 eV on a centre and 1 point on a share nine times in ten, but another choice of orbitals often changes a share by 10 to 60% of itself, and typically moves a centre by 0.1 eV, or by 0.3 for an early metal's d and 0.7 for a metal's p."}, "notes": ["Our DFT code projects the states on free atoms' orbitals, made orthogonal by Löwdin's method, and our own script averages over energy, so counts and shares are approximate.", "A shell's centre is the mean energy of the middle 80% of its filled states, over all its element's atoms, and its marks are the means around their 10% and 90% points. Its count includes its share of the bonds, so a formally empty shell has one too.", "Energies are from the Fermi level, and states are counted down to −12 eV, or −17 for La 5d, Sc 3d and Al 3p. A shell may have gaps between its marks, so its centre is a mean and needn't be a level. Weight in a distant band can pull a mark far out, and the centre too.", "Densities of states are of both spins, and are converged to about 5%, except beside narrow peaks and in dips. Those at the Fermi level are averaged over about 0.1 eV, so beside a steep edge they take in its tail.", "The rest of the states lies in shells that aren't named, such as most elements' outer s, or in no orbital, as between the atoms. Most metals' empty p shells aren't projected on, so their neighbours' counts and shares take in part of that weight.", "The d shells of La and Sc are wide enough to take in part of the neighbours' states, so their weight in the filled states and at the Fermi level can be too high.", "The f shell of La is empty in the free atom, so its count is mixed in from other states, and its weight in the filled states and at the Fermi level depends much on the projection.", "These states are calculated without spin–orbit coupling, which would split Pt 5d."], "structure": {"cell": {"a": 4.282, "c": 11.23}, "sites": [["La", "2g", 0, 0.5, 0.2632], ["Sc", "1a", 0, 0, 0], ["Pt", "1b", 0.5, 0.5, 0], ["Pt", "2g", 0, 0.5, 0.6231], ["Al", "1c", 0.5, 0.5, 0.5], ["Al", "1d", 0, 0, 0.5], ["Al", "2g", 0, 0.5, 0.8452]], "relaxed_in": "r²SCAN", "starting_structure": "a calculated one from the Alexandria database"}, "values": {"filled_shells": {"La 5d": {"electrons_per_atom": 2.2, "centre_eV": -2.26, "lower_mark_eV": -5.9, "upper_mark_eV": -0.3}, "La 4f": {"electrons_per_atom": 0.2, "centre_eV": -1.82, "lower_mark_eV": -4.7, "upper_mark_eV": -0.1}, "Sc 3d": {"electrons_per_atom": 1.8, "centre_eV": -1.66, "lower_mark_eV": -4.8, "upper_mark_eV": -0.2}, "Pt 5d": {"electrons_per_atom": 9.0, "centre_eV": -3.67, "lower_mark_eV": -4.9, "upper_mark_eV": -2.3}, "Al 3p": {"electrons_per_atom": 2.2, "centre_eV": -2.74, "lower_mark_eV": -6.8, "upper_mark_eV": -0.3}}, "states_at_the_fermi_level_per_eV_per_atom": 0.66, "mean_states_per_eV_per_atom_in_ranges_from_the_fermi_level": {"−1.5 to 0 eV": 0.59, "−0.3 to 0 eV": 0.7, "0 to 0.3 eV": 0.7, "0 to 1.5 eV": 0.58}, "shares_at_the_fermi_level_percent": {"Al 3p": 35, "La 5d": 24, "Sc 3d": 16, "Pt 5d": 12, "La 4f": 3, "the rest": 10}, "states_at_the_fermi_level_per_eV_per_atom_of_its_element": {"La 5d": 0.79, "La 4f": 0.11, "Sc 3d": 1.07, "Pt 5d": 0.26, "Al 3p": 0.57}}, "ground_state": {"method": "r²SCAN", "program": "our DFT code", "energy_above_hull_meV_per_atom": 110, "magnetic_order": "none"}, "notes_on_the_results": {"notes": ["Within 1.5 eV of the Fermi level the density of states, per eV and atom and averaged over about 0.1 eV, is highest (0.90) at +1.45 eV. Within 1.5 eV of the Fermi level it is lowest (0.26) at −1.35 eV."]}, "run_times": {"this_property": ["Our DFT code, r²SCAN single point with density of states (10 atoms, 256 k-points, 1,350-point k-mesh for the density of states): 33 s on 16 vCPUs (AMD EPYC)."]}}